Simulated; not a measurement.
{"formula": "Ge3N4", "space_group": "P6_3/m", "property": "relaxed structure and ground state", "method": {"name": "r²SCAN", "program": "ABINIT 10.8.3", "in_general": "The crystal is relaxed with density functional theory in ABINIT, a plane-wave PAW code, using r²SCAN, a meta-GGA functional, with spin. DFT starts from a learned potential's guess (PET-MAD or PET-OMat) where that lies near the starting structure, and from the starting structure too where the guess goes far. A few collinear magnetic orders are tried wherever a moment survives, and the relaxation keeps the starting symmetry unless such an order lowers it. All this is at 0 K, for perfectly ordered crystals, without zero-point energy, spin–orbit coupling, a Hubbard U or long-range dispersion forces. ABINIT's PAW files are the JTH set, which was made with PBE.", "caveats": ["With this program's PAW files, the formation energies of some oxides, nitrides and fluorides lay 0.04 to 0.07 eV per atom from another program's in tests."]}, "values": {"volume_Å3_per_atom": 12.39, "density_g_per_cm3": 5.24, "formation_energy_eV_per_atom": -0.111, "band_gap_eV": 2.59, "least_direct_gap_eV": 2.59, "magnetic_order": "none"}, "structure": {"cell": {"a": 8.057, "c": 3.086}, "sites": [["Ge", "6h", 0.1711, 0.4063, 0.25], ["N", "2c", "1/3", "2/3", 0.25], ["N", "6h", 0.3304, 0.3028, 0.25]], "relaxed_in": "r²SCAN", "starting_structure": "a calculated one from the Materials Project", "before_relaxation": {"space_group": "P6_3/m", "cell": {"a": 8.051, "c": 3.084}, "sites": [["Ge", "6h", 0.1709, 0.4063, 0.25], ["N", "2c", "1/3", "2/3", 0.25], ["N", "6h", 0.3304, 0.3031, 0.25]]}}, "notes_on_the_results": {"notes": ["Relaxed Ge₃N₄: space group P6_3/m, 14 atoms in the primitive cell, 12.39 Å³ per atom, 5.24 g/cm³", "Neighbours: Ge has 4 N (3 at 1.84 and 1 at 1.85 Å) [GeN₄ tetrahedron, angles 105 to 114°]. N1 has 3 Ge at 1.84 Å. N2 has 3 Ge (2 at 1.84 and 1 at 1.85 Å). The shortest Ge–Ge distance is 3.09 Å.", "Formation energy: −0.111 eV per atom, from Ge (space group Fd-3m) and N₂ molecules.", "Magnetism: no moments survive from a start with parallel spins.", "Band gap (r²SCAN): 2.59 eV, direct, at Γ."]}, "run_times": {"this_calculation": ["ABINIT, r²SCAN single point, 2 runs (14 atoms): 2.4 min (160 k-points) and 3.6 min (54 k-points, spin-polarised, light settings) on 16 vCPUs (AMD EPYC).", "The learned potential PET-OMat, finite-difference Hessian to precondition DFT's relaxation (14 atoms): 10 s on 4 vCPUs (AMD EPYC).", "ABINIT, r²SCAN relaxation (14 atoms, 54 k-points, 2 steps): 4.5 min on 16 vCPUs (AMD EPYC).", "ABINIT, r²SCAN single point with band energies (14 atoms, 72 k-points, bands at 70 k-points): 2.6 min on 16 vCPUs (AMD EPYC).", "Together these used 3.5 vCPU-hours."]}}